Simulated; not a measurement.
{"formula": "CaZrO3", "space_group": "Pm-3m", "property": "a structure, formation energy and energy above competing phases from up to four learned potentials", "method": {"name": "a look by learned potentials, starting from the crystal as relaxed in r²SCAN", "program": "UPET 0.3.1; MACE 0.3.16; ASE 3.30", "run_in": "the learned potential PET-MAD", "as_run": ["Learned potentials relaxed the crystal again, with its symmetry kept, so the structure and all values here come from their relaxations and not from DFT's. They give no moments and no gap. This is PET-MAD's structure."], "in_general": "Up to four learned potentials, and not DFT, relax the crystal, its elements and its likeliest competing phases: PET-MAD 1.6 and PET-OMATPES, which learned r²SCAN, and PET-OMat and MACE-MPA-0, which learned PBE. The first that suits it gives the values. None has dispersion or tells magnetic orders apart. For nine in ten dense, nonmagnetic crystals, volume was within 1% of r²SCAN's, and energy above competing phases within 25 meV per atom. ASE relaxes each structure, and our own scripts compare their energies. A gas is taken as a solid, with a fixed correction to r²SCAN's gas in the potentials that learned that functional."}, "notes": ["potential | learned from | space group | volume (Å³ per atom) | formation energy (eV per atom) | height above the lowest mixture (meV per atom) | height above the formula's lowest other listed structure (meV per atom)", "Fixed settings of the potentials' relaxations of a crystal and its competing phases, unless a run says otherwise: BFGS moves the atoms and the cell together, in steps of up to 0.15 Å, until the forces are under 0.003 eV/Å or ten energies in a row lie within 0.04 meV per atom. It stops after 300 steps, or fewer in a cell of over 20 atoms, and has then settled only if its energy moved by under 2 meV per atom in the last fifth of those steps."], "structure": {"cell": {"a": 4.112}, "sites": [["Ca", "1a", 0, 0, 0], ["Zr", "1b", 0.5, 0.5, 0.5], ["O", "3c", 0, 0.5, 0.5]], "relaxed_in": "r²SCAN", "starting_structure": "a calculated one from the Materials Project"}, "values": {"volume_in_a_learned_potential_at_its_own_relaxed_structure_in_Å³_per_atom": 13.86, "formation_energy_in_a_learned_potential_at_its_own_relaxed_structures_in_eV_per_atom": -3.401, "energy_above_competing_phases_in_a_learned_potential_at_its_own_relaxed_structures_in_meV_per_atom": 205}, "notes_on_the_results": {"notes": ["Learned potentials relaxed the crystal again, with its symmetry kept, so the structure and all values here come from their relaxations and not from DFT's. They give no moments and no gap. This is PET-MAD's structure.", "Relaxed CaZrO₃: space group Pm-3m, 5 atoms in the primitive cell, 13.86 Å³ per atom, 4.30 g/cm³", "{\"group\": \"Pm-3m\", \"cell\": {\"a\": 4.107}, \"sites\": [[\"Ca\", \"1a\", 0, 0, 0], [\"Zr\", \"1b\", 0.5, 0.5, 0.5], [\"O\", \"3c\", 0, 0.5, 0.5]]}", "Neighbours: Ca has 12 O at 2.90 Å [CaO₁₂ cuboctahedron]. Zr has 6 O at 2.05 Å [ZrO₆ octahedron]. O has 2 Zr at 2.05 Å (180° apart) and 4 Ca at 2.90 Å. The shortest Ca–Zr distance is 3.56 Å.", "PET-MAD | r²SCAN | Pm-3m | 13.86 | −3.401 | 178 | 205", "PET-OMATPES | r²SCAN | Pm-3m | 13.91 | −3.399 | 173 | 191", "PET-OMat | PBE | Pm-3m | 14.15 | −3.134 | 156 | 181", "MACE-MPA-0 | PBE | Pm-3m | 14.40 | −3.011 | 166 | 189", "Each potential's energies are on its own scale. It relaxed the elements too, and the listed phases that were likeliest to compete: 8 compounds of other formulas and 3 other structures of this formula. In PET-MAD the energy above these competing phases is 205 meV per atom, which is the height above the lowest other listed structure.", "In PET-MAD, PET-OMATPES and PET-OMat, the lowest mixture is 58% Ca₂ZrO₄ (structure by analogy, space group Pbam) and 42% Ca₂Zr₇O₁₆ (structure by analogy, space group R-3), by atoms. In MACE-MPA-0, it is 71% Ca₃Zr₂O₇ (structure by analogy, space group Cmc2_1) and 29% Ca₂Zr₇O₁₆ (structure by analogy, space group R-3), by atoms. In each potential, the formula's lowest other listed structure is CaZrO₃ (from the Materials Project, space group Pnma).", "Relaxing the crystal took 2 steps in PET-MAD, 2 steps in PET-OMATPES (from PET-MAD's result), 2 steps in PET-OMat and 3 steps in MACE-MPA-0."], "on_the_method": {"caveats": ["At room temperature the crystal is orthorhombic, so a measurement may be of that form and not of this one."]}}, "run_times": {"this_calculation": ["The learned potentials MACE-MPA-0, PET-MAD, PET-OMat and PET-OMATPES, relaxation in each, 16 runs: from 13 s (5 atoms) to 1.9 min (112 atoms) on 4 vCPUs (AMD EPYC), summing to 13 min."]}}